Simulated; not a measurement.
{"formula": "KSc(SO4)2", "space_group": "C2/m", "property": "relaxed structure and formation energy", "method": {"name": "r²SCAN", "program": "dft", "known_error": "On oxides and halides in our tests, it missed measured formation enthalpies by 0.07 eV per atom and volumes by 1% on average. Its competing phases and elements may have used any of our builds. Put on one zero, their energies agreed within 0.13 meV per atom in nine of ten, but about one magnetic run in fifty ended in another state."}, "notes": ["A learned potential took the relaxation's first steps, and DFT finished it. No distortion of lower symmetry was looked for, except any that an order of spins or orbitals brings, so the crystal may be unstable against one.", "The hull is built from a list of measured and predicted phases of these elements, in the same method. Most of those were relaxed by a learned potential and then loosely by DFT, which in a few left the potential's cell as it was.", "In our tests the cohesive energies of 22 transition metals missed by 0.4 eV per atom on average, and a compound carries its elements' errors in proportion.", "A label such as O1 counts that element's sites, in the structure's order.", "The relaxed crystal is itself among the listed phases, one from the Materials Project.", "The gap in r²SCAN is typically 20 to 30% too narrow, by our tests."], "caution": "Some of these results are doubtful; see the notes after them.", "values": {"formation_energy_eV_per_atom": -2.211, "energy_above_hull_meV_per_atom": 0, "cohesive_energy_eV_per_atom": 5.0, "band_gap_eV": 4.99, "gap_is_direct": true, "least_direct_gap_eV": 4.99, "density_g_per_cm3": 2.58, "volume_Å3_per_atom": 14.8, "magnetic_order": "none", "dimensions_of_bonding": 3, "is_polar": false, "nearest_neighbours_Å": {"S–O": 1.45, "Sc–O": 2.05, "K–O": 2.87}, "neighbours": {"K": "10 O (4 at 2.87, 2 at 2.88 and 4 at 3.19 Å)", "Sc": "6 O (2 at 2.05 and 4 at 2.10 Å) [ScO₆ octahedron, angles 87 to 93°]", "S": "4 O (1 at 1.45, 1 at 1.48 and 2 at 1.49 Å)", "O1": "1 S at 1.48 Å and 1 Sc at 2.05 Å (S–O–Sc 152°)", "O2": "1 S at 1.45 Å and 3 K (1 at 2.88 and 2 at 3.19 Å)", "O3": "1 S at 1.49 Å, 1 Sc at 2.10 Å (S–O–Sc 140°) and 1 K at 2.87 Å"}, "shortest_distances_of_other_pairs_Å": {"K–Sc": 3.96}, "lowest_mixture_of_other_formulas": [{"formula": "Sc2(SO4)3", "space_group": "R-3c", "share_of_atoms": 0.708, "formation_energy_eV_per_atom": -2.247, "structure_is_from": "the Materials Project"}, {"formula": "K2SO4", "space_group": "Pnma", "share_of_atoms": 0.292, "formation_energy_eV_per_atom": -2.047, "structure_is_from": "the Materials Project"}], "energy_above_that_mixture_meV_per_atom": -22}, "measured": ["Measured: density 2.58 g/cm³ (monoclinic, KFe(SO4)2 type, X-ray density).", "Measured: density 2.49 g/cm³ (monoclinic, KFe(SO4)2 type, directly measured density)."], "structure": {"cell": {"a": 8.487, "b": 5.296, "c": 7.924, "beta": 94.02}, "sites": [["K", "2a", 0, 0, 0], ["Sc", "2c", 0, 0, 0.5], ["S", "4i", 0.3664, 0, 0.7127], ["O", "4i", 0.2352, 0, 0.5792], ["O", "4i", 0.3127, 0, 0.8818], ["O", "8j", 0.0346, 0.2726, 0.3135]], "relaxed_in": "r²SCAN", "before_relaxation": {"source": "a calculated one from the Materials Project", "space_group": "C2/m", "cell": {"a": 8.541, "b": 5.369, "c": 8.183, "beta": 94.65}, "sites": [["K", "2a", 0, 0, 0], ["Sc", "2c", 0, 0, 0.5], ["S", "4i", 0.3695, 0, 0.7025], ["O", "4i", 0.2402, 0, 0.5689], ["O", "4i", 0.3135, 0, 0.8662], ["O", "8j", 0.0305, 0.274, 0.3197]]}}, "notes_on_the_results": {"notes": ["Through its 6 O, Sc shares corners with 6 S. Through its 4 O, S shares corners with 3 Sc. That count leaves out K.", "The formation energy is relative to bcc K, hcp Sc (ferromagnetic in r²SCAN, unlike the real metal; the moments lower that metal by about 40 meV per Sc atom), orthorhombic S₈ and O₂ molecules.", "Learned potentials relaxed some other structures of this formula and put them higher, and DFT didn't calculate them, so one may still be lower. The nearest is in space group P321, and is estimated to lie about 15 meV per atom higher.", "No moments survive from a start with parallel spins.", "The band gap is direct, at the zone-boundary point k = (1, 0, 0). The valence bands are as high at the zone-boundary point k = (0, 0, 0.5), to within 0.01 eV. Here k is in the reciprocal axes of the conventional cell."]}, "run_times": {"relaxation_and_ground_state": ["The learned potential PET-MAD, first guess at the structure, which DFT may not use (12 atoms): 14 s on 4 vCPUs (AMD EPYC).", "r²SCAN single point, 2 runs (12 atoms): 12 s (48 k-points, spin-polarised) and 17 s (240 k-points) on 4 vCPUs (Intel Xeon).", "r²SCAN relaxation (12 atoms, 48 k-points, 7 steps): 28 s on 4 vCPUs (Intel Xeon).", "r²SCAN single point with band energies (12 atoms, 48 k-points, bands at 116 k-points): 15 s on 16 vCPUs (Intel Xeon).", "r²SCAN single point with band energies (12 atoms, 48 k-points, bands at 35 k-points): 14 s on 4 vCPUs (Intel Xeon).", "Together these used 9.7 vCPU-minutes."]}}